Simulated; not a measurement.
{"formula": "La4Au2O", "space_group": "Cmce", "property": "Bader charges", "method": {"name": "r²SCAN, with Bader's analysis of the density", "program": "our DFT code", "known_error": "In our tests on over 100 crystals, our DFT code's and VASP's mean charges of an element differed by 0.01 e in the median, and by about 0.3 e at most, in perchlorates, where our DFT code's match a calculation with all the electrons."}, "notes": ["Sites are numbered by element in the order of the structure's list, and are given only where an element's atoms differ by 0.05 e or more.", "A Bader charge is not an oxidation state: in a salt it's usually smaller, and in an alloy it also counts how the atoms share the space.", "Our own script averages the atoms' charges, and gives any maximum of the density on a bond between two like atoms of a non-metal or metalloid to those atoms.", "Electrons between the atoms, as in an electride, count as an atom's unless the density has a maximum there.", "The values leave out spin–orbit coupling."], "structure": {"cell": {"a": 7.085, "b": 15.109, "c": 7.124}, "sites": [["La", "8e", 0.25, 0.0167, 0.25], ["La", "8f", 0, 0.1824, 0.9504], ["Au", "8f", 0, 0.1268, 0.5236], ["O", "4a", 0, 0, 0]], "relaxed_in": "r²SCAN", "starting_structure": "a calculated one from the Alexandria database"}, "values": {"mean_charges_e": {"La": 1.39, "Au": -2.06, "O": -1.45}, "charges_of_unlike_sites_e": {"La1": 1.42, "La2": 1.36}, "mean_basin_volumes_Å3": {"La": 24.9, "Au": 38.8, "O": 13.4}}, "ground_state": {"method": "r²SCAN", "program": "our DFT code", "energy_above_hull_meV_per_atom": 38, "magnetic_order": "none"}, "run_times": {"this_property": ["Our DFT code, r²SCAN single point with Bader charges (14 atoms, 300 k-points): 28 s on 16 vCPUs (AMD EPYC)."]}}